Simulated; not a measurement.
{"formula": "UHfS4", "space_group": "Imma", "property": "band gap", "method": {"name": "HSE06, without phonons or spin–orbit coupling", "program": "dft", "known_error": "We have no test on such magnets, and in our tests on four magnetic dioxides of actinides HSE06 missed the measured gap by 0.3 eV on average."}, "notes": ["HSE06 with spin–orbit coupling isn't set up here for magnets.", "Spin–orbit coupling, which is left out, splits a partly filled f shell, and may change this gap markedly.", "The remaining notes are on the crystal's structure and ground state.", "A partly filled 5f shell has several states in r²SCAN, and a calculation can end in one that is up to 0.1 eV per atom above the lowest, with another gap and another ranking of the magnetic orders.", "The ground state's moments on uranium are the spins alone, without the orbital moments that spin–orbit coupling brings. The real moments on uranium, and their order, may be quite different, or they may vanish.", "r²SCAN puts the filled 5f levels of uranium too high and the empty ones too low, which can close a gap, and then makes its magnetic order unreliable.", "r²SCAN+rVV10 can give a metal moments that are too large, or that the real one lacks, and can choose the wrong order."], "caution": "Some of these results are doubtful; see the notes after them.", "values": {"band_gap_eV": 1.59, "gap_type": "direct", "valence_top_at": "Γ", "conduction_bottom_at": "Γ", "least_direct_gap_eV": 1.59, "band_gap_with_spin_orbit_eV": null}, "structure": {"cell": {"a": 7.269, "b": 8.099, "c": 10.654}, "sites": [["U", "4a", 0, 0, 0], ["Hf", "4c", 0.25, 0.25, 0.25], ["S", "8h", 0, 0.0293, 0.2522], ["S", "8i", 0.2457, 0.25, 0.0109]], "relaxed_in": "r²SCAN+rVV10", "starting_structure": "a calculated one from the Alexandria database"}, "ground_state": {"method": "r²SCAN+rVV10", "program": "dft", "energy_above_hull_meV_per_atom": 72, "band_gap_eV": 0.0, "band_gap_with_spin_orbit_eV": 0.0, "magnetic_order": "ferromagnetic"}, "notes_on_the_results": {"notes": ["Both edges belong to the majority spin.", "HSE06's state is the lower of two that were found with the d or f orbitals filled differently, by 2 meV per atom.", "The structure was relaxed as a metal's, since r²SCAN+rVV10 leaves it no gap.", "The remaining notes are on the crystal's structure and ground state.", "The ground state's bands, in r²SCAN+rVV10, touch or overlap only slightly, and that functional can close a real gap.", "Spin–orbit coupling takes the ground state's density of states at the Fermi level from 0.20 to 0.27 per eV per atom."]}, "run_times": {"this_property": ["HSE06 single point with band energies (12 atoms, 4×4×4 k-mesh, bands at 2 k-points, spin-polarised): 7.5 min on 16 vCPUs (Intel Xeon).", "HSE06 single point with band energies (12 atoms, 4×4×4 k-mesh, bands at 2 k-points, spin-polarised): 5.5 min on 32 vCPUs (Intel Xeon).", "PBEsol+U single point, 2 runs (12 atoms, 2×2×2 k-mesh, spin-polarised): 13 to 77 s each on 4 vCPUs (Intel Xeon).", "PBEsol+U search for the lowest filling of the orbitals (12 atoms, 2×2×2 k-mesh, spin-polarised, light settings): 34 s on 4 vCPUs (Intel Xeon).", "Together these used 5.1 vCPU-hours."]}}